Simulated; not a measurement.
{"property": "XPS core-level shifts at a defect", "host": "zinc-blende GaAs", "formula": "GaAs", "space_group": "F-43m", "defect": "As on a site of Ga next to a vacancy of Ga", "symbol": "As_Ga–v_Ga(-1)", "charge": -1, "series": ["Core-level shifts of the host's atoms around native defects in zinc-blende GaAs"], "method": "Every value is calculated by DFT, and not measured, in the plane-wave PAW program VASP 6.6.1. The cell has 216 sites, on a lattice from r²SCAN in our DFT code, with one mean-value k-point, a cutoff of 410 eV, a finer grid for the density than usual and the PAW files As_GW and Ga_GW. The Ga that gets a hole has Ga_d_GW instead, whose d shell is in the valence, both with the hole and without, but not in the relaxation or the table of atoms. The start is the lowest state of this charge in an earlier search of many sites, shapes and spins, in r²SCAN and HSE06. Its relaxation is in the meta-GGA r²SCAN, as a closed shell. That state's bonds, charges and core levels are used to choose at most three atoms, within 5.5 Å of the defect. On that structure, r²SCAN, the screened hybrid HSE06 and the GGA PBEsol give each one's binding energy as the difference of two total energies (ΔSCF), without and with a whole core hole. Its electron leaves the cell, the valence electrons relax, and the atoms and the other core electrons are held. The hole has no spin, and there is no spin–orbit coupling. Such an energy holds a constant of the PAW file, so only its shift is given, from a reference in the same supercell. Our own code aligns each cell with the perfect one by its far atoms' core levels, and takes out the potential of a charged defect's images, as Kumagai and Oba's point charges (Phys. Rev. B 89, 195205) in the crystal's calculated static permittivity. Bader charges are from critic2, with the smooth valence density summed in the whole density's basins, so they can differ from all-electron ones. The warm-ups start from neutral atoms' density, which in a charged cell draws a harmless warning from VASP's mixer (BRMIX).", "definitions": "A positive shift is to a higher binding energy. It's that between two peaks of one sample, with one Fermi level, in the limit of few defects. A defect that moves the Fermi level also moves all the peaks together, which isn't counted. A charged defect's own potential is counted, with no screening by free carriers or by a nearby defect of the other sign. The initial-state part is from the Kohn–Sham core level in the ground state, and the screening part is the rest, which is negative where the electrons screen the hole better than at the reference. The final state is the one that an SCF with a closed shell reached, and there are no satellites, widths or intensities. Few atoms lie beside a dilute defect, so a shift doesn't show that its peak could be seen. A small v is a vacancy.", "lab_check": "This method missed its lab check, whose mark was a mean miss of 25%. On 36 shifts of a host's atom with one or two known bonds changed, r²SCAN's mean miss was 0.63 eV, or 56% of the measured shifts' mean size (59% in HSE06 and 52% in PBEsol). Of the 34 that were measured at 0.3 eV or more, it gave 33 the right sign and 1 almost no shift, but it gave the smaller shift of Si–H in silicon the wrong sign. All are lines of O, C, Si, Ge or As, so no metal's line was checked, and none was measured at a lone defect in a bulk crystal. They are of the same bond at a surface, at an interface or in a film, where its strain, screening and charge differ. Our shift was too large in 13 of the 14 where our defect was charged (mostly O–H), and too small in 15 of the 22 where it was neutral. On 6 shifts between two forms of a guest, mostly in heavily doped or implanted samples, r²SCAN's mean miss was 2.55 eV (89%), with every sign right. Most of that miss is from two shifts in SiO₂ between forms of opposite charge, which it made about 2.5 times too large.", "known_error": "In our tests in r²SCAN, a cell about twice as large moved 35 shifts at 16 charged defects by a mean 0.02 eV (1.5% of their mean size) and at most 0.08, and 12 shifts at 6 neutral ones by a mean 0.04 eV (6%) and at most 0.15, at a deep defect in silicon. A cutoff of 600 eV with harder PAW files for the light elements moved 20 shifts by a mean 0.01 eV (0.7%). Like atoms' core levels in the perfect cells differ by up to 0.04 eV, and mostly by under 0.01, so a shift of under 0.1 eV means little. Searching 61 defects again, with three times the random moves, found a lower state at 7 of their 183 stable charges (4%).", "notes": ["With one k-point, atoms that should be alike beside a deep defect in silicon can differ in their places and shifts, and the most shifted of them is the one given. This host's narrow gap probably gives it the same error.", "This PAW file for As freezes the shallow 3d shell that holds the hole, which can put its shifts off, above all beside O or F. "], "lines": [{"line": "As 3d", "atom": "As1", "which": "part of the defect itself, on no site of As's own or sharing one", "neighbours_in_r²SCAN": "4 As at 2.49 to 2.51 Å", "Bader_charge_in_r²SCAN_e": 0.06, "against": "the line of As in the perfect crystal", "note": "With the hole the lowest empty level lies only 0.06 eV in r²SCAN above the highest filled one, at this k-point, and the far atoms feel only part of the charge that they do of a hole in the perfect crystal (70% in r²SCAN). So some charge may have fallen towards that hole, or another final state may lie close by, and this shift is less sure.", "shift_eV": {"r²SCAN": 1.52, "HSE06": 1.59}, "no_value": {"PBEsol": "With the core hole, the far atoms feel about half of the usual charge or less, by a rough test of ours. So unless a filled defect level is only polarised, the valence band may have given the defect much of an electron, leaving a hole spread over the cell, whose energy this cell can't give."}, "agreement_between_methods": "The two methods agree on the sign. They span 0.07 eV, or 5% of their mean size.", "parts_in_r²SCAN_eV": {"initial_state": 1.78, "screening": -0.26}, "alignment_and_images_included_in_r²SCAN_eV": -0.2, "reference_sites_in_r²SCAN": [{"neighbours": "4 Ga at 2.45 Å", "Bader_charge_e": -0.67}]}, {"line": "As 3d", "atom": "As5", "which": "of the As at and around the defect, the one with the largest negative initial-state shift, which is on or near a site of its own, 2.2 Å from the nearest part of the defect", "neighbours_in_r²SCAN": "3 Ga at 2.40 to 2.42 Å", "Bader_charge_in_r²SCAN_e": -0.52, "against": "the line of As in the perfect crystal", "shift_eV": {"r²SCAN": -0.93, "HSE06": -0.94, "PBEsol": -0.83}, "agreement_between_methods": "The three methods agree on the sign. They span 0.11 eV, or 12% of their mean size.", "parts_in_r²SCAN_eV": {"initial_state": -0.92, "screening": -0.01}, "alignment_and_images_included_in_r²SCAN_eV": -0.2, "reference_sites_in_r²SCAN": [{"neighbours": "4 Ga at 2.45 Å", "Bader_charge_e": -0.67}]}, {"line": "Ga 2p", "atom": "Ga17", "which": "of the Ga at and around the defect, the one with the largest initial-state shift, which is on or near a site of its own, 3.9 Å from the nearest part of the defect", "neighbours_in_r²SCAN": "4 As at 2.42 to 2.48 Å", "Bader_charge_in_r²SCAN_e": 0.64, "against": "the line of Ga in the perfect crystal", "shift_eV": {"r²SCAN": -0.5, "HSE06": -0.51, "PBEsol": -0.46}, "agreement_between_methods": "The three methods agree on the sign. They span 0.05 eV, or 10% of their mean size.", "parts_in_r²SCAN_eV": {"initial_state": -0.49, "screening": -0.01}, "alignment_and_images_included_in_r²SCAN_eV": -0.19, "reference_sites_in_r²SCAN": [{"neighbours": "4 As at 2.45 Å", "Bader_charge_e": 0.67}]}], "structure_in_r²SCAN": {"shape": "One As lies on a 4-fold site of Ga, with 4 As at 2.49 to 2.51 Å. A 4-fold site of Ga is empty, 3.94 Å from the As.", "largest_force_eV_per_Å": 0.03, "triplet_above_the_closed_shell_at_this_structure_and_k_point_eV": 0.77, "nearest_and_most_shifted_atoms": {"columns": "atom, x, y and z (Å from the defect's middle), Bader charge (e), and initial-state shift (eV; As 3d and Ga 2p) from its own site in the perfect crystal, or for one of the defect's own atoms from its reference. The initial-state shifts of Ga are rough here, with the d shell frozen, which has moved them by up to 0.6 eV, or more than their size", "rows": ["As1 1.392 0.040 1.391 +0.06 +1.78", "As2 -0.170 1.180 -0.170 -0.24 +0.09", "As3 -2.619 1.262 -2.619 -0.53 -0.78", "As4 -2.682 -1.283 -0.155 -0.52 -0.92", "As5 -0.155 -1.284 -2.683 -0.52 -0.92", "As6 2.823 -1.462 0.005 -0.45 +0.52", "As7 0.006 -1.462 2.824 -0.45 +0.52", "As8 2.889 1.384 2.889 -0.47 +0.55", "Ga9 1.380 2.731 -1.353 +0.63 -0.20", "Ga10 -1.353 2.731 1.380 +0.63 -0.20", "Ga11 -4.114 0.019 -4.114 +0.65 -0.32", "Ga12 -1.517 -2.814 1.288 +0.62 -0.27", "Ga13 1.288 -2.815 -1.518 +0.62 -0.27", "Ga14 -4.179 -0.138 1.363 +0.64 -0.45", "Ga15 1.363 -0.138 -4.179 +0.64 -0.45", "Ga16 -4.165 -2.812 -1.313 +0.64 -0.48", "Ga17 -1.313 -2.812 -4.165 +0.64 -0.48"]}, "primitive_cell_Å": ["2.8340 -2.8341 0.0000", "-2.8340 0.0000 -2.8340", "2.8340 2.8341 0.0000"], "supercell_matrix": [[3, 6, 3], [3, 0, 3], [3, 0, -3]], "nearest_image_Å": 17}, "run_times": ["r²SCAN relaxation in VASP, with core levels and a triplet's single point (215 atoms): 1,019 s on 16 vCPUs (AMD EPYC).", "r²SCAN relaxation of the perfect cell in VASP, with core levels (216 atoms): 655 s on 16 vCPUs (AMD EPYC).", "r²SCAN single point in VASP, and its Bader charges in critic2, 2 runs (215 to 216 atoms): 976 to 1,106 s each on 16 vCPUs (AMD EPYC, Intel Xeon).", "r²SCAN single points without a core hole and with each, in VASP, from a semilocal warm-up, 4 runs (215 to 216 atoms): 730 to 1,544 s each on 16 vCPUs (AMD EPYC).", "HSE06 single point without a core hole, in VASP, from a semilocal warm-up, 4 runs (215 to 216 atoms): 1,531 to 2,547 s each on 16 vCPUs (AMD EPYC).", "HSE06 single point with a core hole, in VASP, from a semilocal warm-up, 5 runs (215 to 216 atoms): 1,541 to 2,290 s each on 16 vCPUs (AMD EPYC, Intel Xeon).", "PBEsol single points without a core hole and with each, in VASP, from a semilocal warm-up, 4 runs (215 to 216 atoms): 564 to 740 s each on 16 vCPUs (AMD EPYC).", "PBEsol single point without a core hole, in VASP, from a semilocal warm-up (216 atoms): 140 s on 16 vCPUs (Intel Xeon)."]}